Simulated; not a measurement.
{"formula": "La2B4O9", "space_group": "P-1", "property": "Seebeck coefficient against doping and temperature", "of": {"carriers": "holes"}, "method": {"name": "Boltzmann equation at a constant relaxation time, on HSE06's bands with spin–orbit coupling, as our own script fitted them to its levels and r²SCAN's", "program": "The DFT code and BoltzTraP2 26.3.1", "known_error": "In our only tests with gaps over 1 eV in r²SCAN, on three oxides and TiCoSb, whose gaps reach 2.2 eV, it fell short of all 14 measured coefficients, typically by a third."}, "notes": ["BoltzTraP2 interpolated the bands from 153 k-points that symmetry leaves distinct, and misses further points near the edges by about 1 meV.", "Each mass is that of one parabolic band with as many holes and the same conductivity or Seebeck coefficient.", "The values without an axis are for grains of all orientations side by side. In so low a symmetry the axes are the conductivity's principal ones, which are found anew at each doping and temperature.", "While one sign of carrier conducts, the coefficient depends on how the relaxation time changes with energy, and not on its length. The second set of values has scattering in proportion to the density of states, which in doped crystals missed measurements by more, nearly always falling short, and sometimes had the wrong sign.", "Doping only moves the Fermi level in the static crystal's bands, which is crude at 10²¹ per cm³. Phonon drag and polarons are left out, and whether the crystal can be so doped or so heated isn't calculated.", "The remaining notes are on the crystal's structure and ground state.", "The gap in r²SCAN is typically 20 to 30% too narrow, by our tests."], "caution": "Some of these results are doubtful; see the notes after them.", "structure": {"cell": {"a": 6.348, "b": 6.722, "c": 7.707, "alpha": 101.7, "beta": 96.57, "gamma": 102.61}, "sites": [["La", "2i", 0.0414, 0.0936, 0.2811], ["La", "2i", 0.3853, 0.679, 0.3565], ["B", "2i", 0.1291, 0.3574, 0.6579], ["B", "2i", 0.1632, 0.6689, 0.9239], ["B", "2i", 0.2233, 0.3352, 0.9804], ["B", "2i", 0.4928, 0.1568, 0.1824], ["O", "2i", 0.008, 0.7734, 0.0132], ["O", "2i", 0.0485, 0.5327, 0.7508], ["O", "2i", 0.0676, 0.8102, 0.4337], ["O", "2i", 0.257, 0.2675, 0.7957], ["O", "2i", 0.2688, 0.5605, 0.0341], ["O", "2i", 0.2764, 0.4061, 0.5319], ["O", "2i", 0.3181, 0.8494, 0.8849], ["O", "2i", 0.353, 0.2763, 0.1308], ["O", "2i", 0.4389, 0.0586, 0.3161]], "relaxed_in": "r²SCAN", "starting_structure": "a calculated one from the Materials Project"}, "values": {"net_doping_per_cm3": [1e+18, 1e+19, 1e+20, 1e+21], "seebeck_coefficient_microvolt_per_K": {"300 K": [739, 540, 341, 138], "600 K": [788, 590, 391, 192], "900 K": [830, 631, 433, 237]}, "seebeck_coefficient_with_scattering_by_density_of_states_microvolt_per_K": {"300 K": [711, 513, 316, 124], "600 K": [778, 580, 381, 185], "900 K": [823, 624, 426, 230]}, "seebeck_coefficient_by_axis_microvolt_per_K": {"best conducting": {"300 K": [732, 533, 334, 130], "600 K": [774, 576, 377, 177], "900 K": [812, 614, 416, 218]}, "second": {"300 K": [752, 553, 354, 152], "600 K": [802, 603, 405, 206], "900 K": [841, 643, 445, 248]}, "third": {"300 K": [745, 547, 348, 150], "600 K": [812, 614, 416, 221], "900 K": [863, 664, 466, 271]}}, "conductivity_over_relaxation_time_1e18_per_ohm_m_s": {"300 K": [0.0036, 0.036, 0.35, 3.0], "600 K": [0.0022, 0.022, 0.21, 1.9], "900 K": [0.0016, 0.016, 0.16, 1.5]}, "conductivity_over_relaxation_time_by_axis_1e18_per_ohm_m_s": {"best conducting": {"300 K": [0.0066, 0.066, 0.65, 5.4], "600 K": [0.0037, 0.037, 0.36, 3.2], "900 K": [0.0025, 0.025, 0.25, 2.3]}, "second": {"300 K": [0.0028, 0.028, 0.28, 2.6], "600 K": [0.0019, 0.019, 0.19, 1.7], "900 K": [0.0015, 0.015, 0.15, 1.4]}, "third": {"300 K": [0.0014, 0.014, 0.13, 1.2], "600 K": [0.00094, 0.0094, 0.093, 0.86], "900 K": [0.0008, 0.008, 0.08, 0.76]}}, "fermi_level_below_the_valence_band_top_eV": {"300 K": [-0.17, -0.11, -0.05, 0.01], "600 K": [-0.4, -0.28, -0.16, -0.03], "900 K": [-0.63, -0.45, -0.27, -0.09]}, "conductivity_mass_in_electron_masses": {"300 K": [7.8, 7.8, 8.0, 9.2], "600 K": [13, 13, 13, 15], "900 K": [17, 17, 18, 19]}, "seebeck_mass_in_electron_masses": {"300 K": [6.7, 6.7, 6.6, 5.4], "600 K": [4.9, 4.9, 4.8, 4.5], "900 K": [4.5, 4.5, 4.5, 4.4]}, "highest_power_factor_over_relaxation_time_1e10_W_per_m_K2_s": {"300 K": 6.7, "600 K": 7.1, "900 K": 8.3}, "doping_at_that_power_factor_per_cm3": {"300 K": 5e+20, "600 K": 1e+21, "900 K": 1e+21}, "seebeck_coefficient_at_that_power_factor_microvolt_per_K": {"300 K": 197, "600 K": 196, "900 K": 237}, "gap_of_these_bands_eV": 6.89}, "ground_state": {"method": "r²SCAN", "program": "dft", "energy_above_hull_meV_per_atom": 5, "magnetic_order": "none"}, "notes_on_the_results": {"notes": ["The holes are so heavy that they may hop rather than move in bands, which the calculation assumes.", "The bands are r²SCAN's, corrected by a fit to HSE06's own levels at 52 k-points. Near the edges the fit misses a point that is left out of it by about 13 meV, on average.", "The bands have a gap of 6.89 eV, against a gap of 5.29 eV in r²SCAN with spin–orbit coupling. HSE06 places f bands only roughly, so these results would be unreliable if the narrow f bands of La lay near a band edge, which this calculation doesn't tell.", "Within 0.3 eV of their top, the valence bands have maxima at a point near k = (0.35, 0.32, −0.17) (2 valleys), at Γ (one valley, 0.11 eV lower), at the zone-boundary point k = (0.5, −0.5, 0.5) (one valley, 0.14 eV lower) and at Γ (one valley, 0.18 eV lower). Here k is in the reciprocal axes of the conventional cell. Near the conduction band's bottom the fit misses one of HSE06's own levels by 42 meV. Valleys with a barrier of under 15 meV between them count as one.", "The highest power factor is sought among the dopings of 10¹⁷ to 10²¹ per cm³ that give the coefficient the carriers' own sign, and leave the Fermi level within 0.5 eV of the gap. At 900 K it is still rising at one of those limits."]}, "run_times": {"this_property": ["r²SCAN+SOC single point with band energies, 5 runs (30 atoms, 36 k-points): from 14 s (bands at 10 k-points) to 85 s (bands at 54 k-points) on 16 vCPUs, summing to 3.9 min.", "Gaussian-process model of a hybrid's correction to the bands, 4 runs: 1 to 5 s each on 4 vCPUs (Intel Xeon), summing to 11 s.", "HSE06+SOC single point with band energies, 6 runs (30 atoms, 18 k-points, light settings): from 57 s (bands at 9 k-points) to 3.0 min (bands at 6 k-points) on 32 vCPUs, summing to 12 min.", "BoltzTraP2, band interpolation and Boltzmann transport (30 atoms, 27 bands, 153 irreducible k-points): 8 s on 4 vCPUs (Intel Xeon).", "BoltzTraP2, band interpolation and search for valleys (30 atoms, 27 bands, 153 irreducible k-points): 3 s on 4 vCPUs (Intel Xeon).", "Together these used 7.4 vCPU-hours."]}}